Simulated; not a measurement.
{"formula": "HfTiMn", "space_group": "Amm2", "property": "electric field gradients and quadrupole couplings", "method": {"name": "r²SCAN", "program": "dft", "known_error": "In our tests on 74 crystals, none a known magnet or with a U, 83 quadrupole couplings lay typically 10% from the measured ones, but small ones can be far off, and in four salts with nearly degenerate d orbitals Fe's Mössbauer splittings were mostly 1.6 to 3 times too large."}, "notes": ["The gradients are for atoms at rest. Vzz is the tensor's principal value of largest size. A coupling is the size of eQVzz/h, for the isotope's tabulated quadrupole moment Q (Stone, IAEA, INDC(NDS)-0833, 2021). A site's number counts its element's sites in the structure's order.", "Spin–orbit coupling is left out, which can move the gradients at and beside Hf. In our tests it moved some heavy elements' by next to nothing, and Bi's in Bi₂Se₃ by over half.", "The gradients are those of the magnetic state, whose order, uneven filling of the orbitals or slight distortion can give a site a gradient or an asymmetry that the structure's symmetry forbids. Where it makes a site's atoms differ, the largest is given. An NQR line leaves out the hyperfine field of that order, which would split it.", "The remaining notes are on the crystal's structure and ground state.", "r²SCAN can give a metal moments that are too large, or that the real one lacks, and can choose the wrong order.", "r²SCAN's large moments on Mn made several metals' volumes over 5% too large in our tests."], "structure": {"cell": {"a": 8.646, "b": 5.36, "c": 9.044}, "sites": [["Hf", "4c", 0.1933, 0, 0], ["Hf", "4c", 0.3217, 0, 0.3295], ["Ti", "4c", 0.2566, 0, 0.6538], ["Ti", "4d", 0, 0.2425, 0.2569], ["Mn", "2a", 0, 0, 0.5021], ["Mn", "2b", 0.5, 0, 0.8352], ["Mn", "4e", 0.5, 0.2421, 0.0735]], "relaxed_in": "r²SCAN", "starting_structure": "a calculated one from the Alexandria database"}, "values": {"sites": {"Hf1": {"Vzz_1e21_V_per_m2": -2.81, "asymmetry": 0.6, "isotope": "177Hf", "quadrupole_coupling_size_MHz": 229, "highest_NQR_line_MHz": 47.2}, "Hf2": {"Vzz_1e21_V_per_m2": -4.45, "asymmetry": 0.71, "isotope": "177Hf", "quadrupole_coupling_size_MHz": 363, "highest_NQR_line_MHz": 73.6}, "Ti1": {"Vzz_1e21_V_per_m2": 1.06, "asymmetry": 0.12, "isotope": "49Ti", "quadrupole_coupling_size_MHz": 6.3, "highest_NQR_line_MHz": 1.35}, "Ti2": {"Vzz_1e21_V_per_m2": 0.51, "asymmetry": 0.22, "isotope": "49Ti", "quadrupole_coupling_size_MHz": 3.04, "highest_NQR_line_MHz": 0.647}, "Mn1": {"Vzz_1e21_V_per_m2": 1.46, "asymmetry": 0.4, "Vzz_axis": "along c", "isotope": "55Mn", "quadrupole_coupling_size_MHz": 11.7, "highest_NQR_line_MHz": 3.4}, "Mn2": {"Vzz_1e21_V_per_m2": 0.97, "asymmetry": 0.02, "Vzz_axis": "along a", "isotope": "55Mn", "quadrupole_coupling_size_MHz": 7.7, "highest_NQR_line_MHz": 2.31}, "Mn3": {"Vzz_1e21_V_per_m2": 0.64, "asymmetry": 0.77, "Vzz_axis": "towards a neighbouring Mn", "isotope": "55Mn", "quadrupole_coupling_size_MHz": 5.14, "highest_NQR_line_MHz": 1.41}}}, "ground_state": {"method": "r²SCAN", "program": "dft", "energy_above_hull_meV_per_atom": 38, "magnetic_order": "ferrimagnetic"}, "notes_on_the_results": {"notes": ["By Löwdin's projections, Mn1's d orbitals hold 5.75 electrons, and dxy + dx²−y² − (dxz + dyz)/2 − dz² is −0.13, with z along the axis of Vzz; Mn2's d orbitals hold 5.63 electrons, and dxy + dx²−y² − (dxz + dyz)/2 − dz² is −0.07, with z along the axis of Vzz; Mn3's d orbitals hold 5.69 electrons, and dxy + dx²−y² − (dxz + dyz)/2 − dz² is +0.07, with z along the axis of Vzz. These counts move charge from anions to cations, so they compare only between sites with like neighbours, and to about 0.03 electron. A positive imbalance makes Vzz more positive, but uneven p orbitals, which aren't counted, often outweigh it.", "At Hf1, Hf2, Ti1 and Ti2, a coarser mesh of k-points may change the gradient by up to a quarter, or by 0.04 × 10²¹ V/m² where it is small."]}, "run_times": {"this_property": ["r²SCAN single point with electric field gradients, 2 runs (12 atoms, spin-polarised): 2.5 min (500 k-points) and 3.8 min (1,008 k-points) on 16 vCPUs (Intel Xeon).", "r²SCAN single point (12 atoms, 500 k-points, spin-polarised): 2.6 min on 16 vCPUs (Intel Xeon).", "Together these used 2.4 vCPU-hours."]}}